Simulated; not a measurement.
{"formula": "Sn2SCl2", "space_group": "P2_1/m", "property": "refractive index and optical absorption", "method": {"name": "r²SCAN+rVV10 by independent particles, moved to HSE06's gap, without excitons, local fields, phonons or spin–orbit coupling", "program": "dft", "known_error": "In our tests on 54 crystals with direct gaps over 1.2 eV, it missed the refractive index measured below the gap by 3% on average, while Abbe numbers were about a quarter too high, and absorption near the edge was often only half the measured."}, "notes": ["Local fields would lower the index and the absorption most for light polarised perpendicular to its chains.", "The onsets share the error of HSE06's gap. In our tests on 150 semiconductors to which it gave 1 to 4 eV, HSE06 missed the measured gap by 0.3 eV on average, and was up to about 1 eV too narrow in ionic ones.", "Coordinates of k are in the reciprocal axes of the conventional cell.", "The remaining notes are on the crystal's structure and ground state.", "The gap in r²SCAN+rVV10 is typically 20 to 30% too narrow, by our tests."], "caution": "The crystal's structure or ground state is in some doubt; see the notes after the results.", "structure": {"cell": {"a": 5.203, "b": 3.923, "c": 14.764, "beta": 113.92}, "sites": [["Sn", "2e", 0.2293, 0.25, 0.1127], ["Sn", "2e", 0.2062, 0.25, 0.6448], ["S", "2e", 0.1349, 0.25, 0.9247], ["Cl", "2e", 0.7365, 0.25, 0.4876], ["Cl", "2e", 1.0708, 0.25, 0.3046]], "relaxed_in": "r²SCAN+rVV10", "starting_structure": "a calculated one from the Alexandria database"}, "values": {"refractive_index_at_long_wavelengths": 2.44, "electronic_permittivity": 5.95, "refractive_index_at_589_nm": 2.65, "refractive_index_at_589_nm_by_polarisation": {"at 16° from a": 2.54, "at 40° from c": 2.69, "along b": 2.71}, "birefringence_at_long_wavelengths": 0.14, "birefringence_at_589_nm": 0.164, "abbe_number": null, "onset_of_direct_absorption_at_1_per_μm_eV": 2.55, "onset_above_band_gap_eV": 0.49, "onset_of_direct_absorption_at_10_per_μm_eV": 3.24, "direct_absorption_at_589_nm_per_μm": 0, "efficiency_of_an_ideal_solar_cell_0.5_μm_thick_by_direct_absorption_percent": 9.3}, "ground_state": {"method": "r²SCAN+rVV10", "program": "dft", "energy_above_hull_meV_per_atom": 80, "magnetic_order": "none"}, "notes_on_the_results": {"notes": ["Every transition is moved up by 0.41 eV, which makes the least direct gap 2.32 eV, as in HSE06. The band gap in HSE06 is 2.06 eV, and without phonons nothing is absorbed between the two.", "The transition across r²SCAN+rVV10's least direct gap, at the zone-boundary point k = (0.5, 0, −1), is forbidden or nearly so: its Kane energy 2|p|²/m is under 0.01 eV. The first transition at that point whose mean Kane energy is 1 eV or more lies 1.15 eV higher.", "Some polarisation reaches 1 per μm at 2.53 eV, and at 2.74 eV all of them do, a spread of 0.22 eV. The first polarisation lies at 36° from a and the last along b, 90° apart.", "Up to 9 eV, the mean ε₂, smoothed by 0.1 eV, has peaks of 9.0 at 5.2 eV, 9.1 at 6.0 eV and 7.1 at 7.3 eV.", "The mean index rises by 0.2674 from 656 to 486 nm, for an Abbe number of 6.2, which doesn't count, since the crystal absorbs at or near those wavelengths.", "Sunlight (AM1.5G) offers 13.2 mA/cm² above the band gap of 2.06 eV, of which a film 500 nm thick on a mirror, with no reflection at its front, absorbs 5.8 by direct transitions. With only the radiative loss of a perfect absorber with that gap, a film's efficiency would be 9.3%.", "The remaining notes are on the crystal's structure and ground state.", "The crystal's relaxation moved far from the starting structure."]}, "run_times": {"this_property": ["HSE06 single point with band energies (10 atoms, 36 k-points, bands at 6 k-points): 22 s on 16 vCPUs (Intel Xeon).", "r²SCAN+rVV10 single point with independent-particle optics (10 atoms, 60 k-points, 30-point k-mesh for the optics, 98 bands, k·p interpolation between the k-points): 88 s on 4 vCPUs (Intel Xeon).", "r²SCAN+rVV10 single point with independent-particle optics (10 atoms, 60 k-points, 1 k-point for the optics, 19 empty bands): 41 s on 4 vCPUs (Intel Xeon).", "Together these used 14 vCPU-minutes."]}}